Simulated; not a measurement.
{"material": "amorphous Nb₂Si₂O₉ on Ge", "family": "amorphous insulators on silicon, germanium and other cubic channels", "design": {"channel": "Ge", "host": "Nb", "guest": "Si", "share": 0.5, "nitrogen": 0}, "what": "one periodic stack of amorphous Nb₂Si₂O₉ and Ge(001), with two interfaces", "formula": "Nb20Ge88O106Si20", "method": "A stack is periodic, with two abrupt interfaces on Ge(001), and has no native oxide, interlayer, hydrogen or fixed charge. The insulator has just enough extra anions to take the electrons of the faces' cut bonds. The insulator was melted and quenched between the faces by the learned potential PET-MAD, with every mass set to 25 u, under restraints that keep the channel whole, its back bonds free of anions, the anions apart and the film unpolarised. Then r²SCAN relaxed it for up to about eight steps at one k-point, with the channel's inner planes held, and lined up the two sides by the potentials at their atoms. The insulator's edges are medians over 6 cells of the glass alone, which PET-MAD quenched and r²SCAN relaxed. They are from PBE0 with 1/ε∞ of exact exchange, in one snapshot of PET-MAD's zero-point and 300 K vibrations. The channel's edges are HSE06's at r²SCAN's lattice, with the valence edge raised as spin–orbit coupling raises r²SCAN's. The code is our DFT code, but for the channel's lattice and spin–orbit shift and the glass's ε∞, which are VASP's.", "check_against_measurements": {"summary": "This method failed its check, against internal photoemission from one group on 12 channels and photoemission from seven groups on silicon. Between channels, a change in the insulator's conduction edge over the channel's valence edge was 0.68 eV off (root mean square), where 0.5 was allowed and predicting no change gives 0.70. A change of insulator was 0.69 eV off for electrons, against 0.64, and 0.87 for holes, against 0.92. Without silica, both were about twice as far off as predicting no change. Against internal photoemission, the conduction edges of insulators other than silica lay 0.5 eV too low on silicon, on average, and 0.5 eV too high on germanium. Barriers for holes were 0.7 eV too high on average, and Al₂O₃'s and HfO₂'s on silicon 0.9 to 2.3 eV too high. Nine of the alloy channels weren't compared, SiGe among them. The channel's gap, which the barrier for electrons subtracts, is unchecked, as are the density, the permittivity and the bonds.", "properties": {}}, "caveats": ["The potential feels no long-range field, and it sets where the ions near the interface end up, and so the interface's dipole. Melting eight pairs again in r²SCAN moved their mean barriers by up to 0.7 eV, and the standard errors leave that out.", "A stack has a gap if r²SCAN gives it over 0.3 eV at its one k-point. The others are averaged in, and the mean is unsound if they are the majority.", "By our own rule, a cell is partly crystallised if its cations' strongest Bragg peak is over half a perfect crystal's. Glassy ones have 0.15 to 0.4 of it, and some lie between.", "The hybrid's gaps of these glasses can miss those of real films by about 2 eV either way. Silica's is 9.9 eV against a measured 8.9 (Afanas'ev and Stesmans, 2000)."], "this_stack": {"electron_barrier_ev": 1.071, "hole_barrier_ev": 5.005, "r2scan_gap_at_one_k_point_ev": 0.206}, "mean_of_all_stacks": {"electron_barrier_ev": 1.44, "hole_barrier_ev": 4.638, "percent_with_a_gap": 80.0}, "partly_crystallised": false, "strongest_bragg_peak_of_the_cations": 0.244, "mean_atom_of_the_channel_faces": {"bonds_to_insulator_anions": 2.0, "bonds_to_insulator_cations": 0.062, "bonds_along_the_face": 0.0, "share_with_under_four_bonds": 0.062}, "largest_force_left_ev_angstrom": 0.093, "quench_ps": 13.8, "structure_from_learned_potential": {"lattice_angstrom": [[11.361, 0.0, 0.0], [0.0, 11.361, 0.0], [0.0, 0.0, 40.511]], "sites_fractional": [["Ge", 0.9705, 0.0026, 0.3577], ["Ge", 0.2736, 0.3063, 0.3553], ["Ge", 0.0262, 0.5165, 0.3513], ["Ge", 0.2348, 0.723, 0.351], ["Ge", 0.5213, 0.0305, 0.348], ["Ge", 0.7411, 0.221, 0.3525], ["Ge", 0.4879, 0.509, 0.3452], ["Ge", 0.7169, 0.707, 0.3492], ["Ge", 0.1314, 0.382, 0.3141], ["Ge", 0.3689, 0.1437, 0.3196], ["Ge", 0.1157, 0.8793, 0.3228], ["Ge", 0.3666, 0.6313, 0.3102], ["Ge", 0.6327, 0.3744, 0.3187], ["Ge", 0.8687, 0.117, 0.3138], ["Ge", 0.6287, 0.8752, 0.315], ["Ge", 0.8736, 0.6108, 0.3163], ["Ge", 0.001, 0.2495, 0.2819], ["Ge", 0.2467, 0.0032, 0.285], ["Ge", 0.9978, 0.7518, 0.2835], ["Ge", 0.2489, 0.4993, 0.2777], ["Ge", 0.5002, 0.2541, 0.2823], ["Ge", 0.7489, 0.9962, 0.2787], ["Ge", 0.5015, 0.7551, 0.2796], ["Ge", 0.7499, 0.4944, 0.2804], ["Ge", 0.125, 0.125, 0.2454], ["Ge", 0.375, 0.375, 0.2454], ["Ge", 0.125, 0.625, 0.2454], ["Ge", 0.375, 0.875, 0.2454], ["Ge", 0.625, 0.125, 0.2454], ["Ge", 0.875, 0.375, 0.2454], ["Ge", 0.625, 0.625, 0.2454], ["Ge", 0.875, 0.875, 0.2454], ["Ge", 0.0, 0.0, 0.2103], ["Ge", 0.25, 0.25, 0.2103], ["Ge", 0.0, 0.5, 0.2103], ["Ge", 0.25, 0.75, 0.2103], ["Ge", 0.5, 0.0, 0.2103], ["Ge", 0.75, 0.25, 0.2103], ["Ge", 0.5, 0.5, 0.2103], ["Ge", 0.75, 0.75, 0.2103], ["Ge", 0.125, 0.375, 0.1753], ["Ge", 0.375, 0.125, 0.1753], ["Ge", 0.125, 0.875, 0.1753], ["Ge", 0.375, 0.625, 0.1753], ["Ge", 0.625, 0.375, 0.1753], ["Ge", 0.875, 0.125, 0.1753], ["Ge", 0.625, 0.875, 0.1753], ["Ge", 0.875, 0.625, 0.1753], ["Ge", 0.0, 0.25, 0.1402], ["Ge", 0.25, 0.0, 0.1402], ["Ge", 0.0, 0.75, 0.1402], ["Ge", 0.25, 0.5, 0.1402], ["Ge", 0.5, 0.25, 0.1402], ["Ge", 0.75, 0.0, 0.1402], ["Ge", 0.5, 0.75, 0.1402], ["Ge", 0.75, 0.5, 0.1402], ["Ge", 0.125, 0.125, 0.1052], ["Ge", 0.375, 0.375, 0.1052], ["Ge", 0.125, 0.625, 0.1052], ["Ge", 0.375, 0.875, 0.1052], ["Ge", 0.625, 0.125, 0.1052], ["Ge", 0.875, 0.375, 0.1052], ["Ge", 0.625, 0.625, 0.1052], ["Ge", 0.875, 0.875, 0.1052], ["Ge", 0.9965, 0.9998, 0.0703], ["Ge", 0.2501, 0.2516, 0.0711], ["Ge", 0.006, 0.4968, 0.0713], ["Ge", 0.25, 0.7492, 0.0687], ["Ge", 0.5102, 0.9947, 0.0696], ["Ge", 0.7415, 0.2575, 0.0698], ["Ge", 0.505, 0.5016, 0.0694], ["Ge", 0.7454, 0.7549, 0.0681], ["Ge", 0.136, 0.3811, 0.0353], ["Ge", 0.3866, 0.1308, 0.0406], ["Ge", 0.1179, 0.8731, 0.0351], ["Ge", 0.3911, 0.6367, 0.0344], ["Ge", 0.6127, 0.3719, 0.0311], ["Ge", 0.8617, 0.1218, 0.0374], ["Ge", 0.6343, 0.8925, 0.0264], ["Ge", 0.875, 0.6157, 0.0391], ["Ge", 0.9801, 0.2643, 0.0085], ["Ge", 0.2508, 0.0129, 0.0097], ["Ge", 0.9672, 0.7633, 0.0036], ["Ge", 0.2915, 0.485, 0.0029], ["Ge", 0.473, 0.2424, 0.9944], ["Ge", 0.7203, 0.0649, 0.9918], ["Ge", 0.5142, 0.749, 0.9921], ["Ge", 0.772, 0.4803, 0.0006], ["Si", 0.2852, 0.8363, 0.8781], ["O", 0.3563, 0.7214, 0.8911], ["O", 0.1688, 0.1359, 0.9931], ["O", 0.7607, 0.8441, 0.4421], ["O", 0.1414, 0.6441, 0.8258], ["Si", 0.8455, 0.9105, 0.6496], ["O", 0.9592, 0.7154, 0.9614], ["O", 0.8083, 0.9987, 0.7769], ["Nb", 0.2603, 0.7638, 0.7294], ["O", 0.2879, 0.843, 0.8369], ["Nb", 0.8066, 0.3192, 0.751], ["O", 0.9709, 0.2947, 0.7626], ["Si", 0.6259, 0.917, 0.9164], ["O", 0.7741, 0.488, 0.7429], ["O", 0.6702, 0.8899, 0.7366], ["O", 0.3407, 0.9536, 0.894], ["O", 0.5091, 0.2582, 0.6767], ["O", 0.5283, 0.006, 0.9307], ["O", 0.8094, 0.7257, 0.3849], ["O", 0.7767, 0.9664, 0.6817], ["Nb", 0.6411, 0.8113, 0.4743], ["O", 0.5378, 0.7717, 0.6877], ["Nb", 0.4708, 0.4655, 0.8108], ["Si", 0.4756, 0.7172, 0.9129], ["O", 0.539, 0.4602, 0.7184], ["O", 0.7899, 0.992, 0.6203], ["O", 0.8018, 0.0797, 0.9534], ["O", 0.8768, 0.9472, 0.3902], ["O", 0.4769, 0.461, 0.8561], ["O", 0.5742, 0.936, 0.4973], ["O", 0.5638, 0.8114, 0.8956], ["O", 0.6134, 0.1751, 0.9832], ["O", 0.6451, 0.3938, 0.8949], ["O", 0.7318, 0.3023, 0.7871], ["O", 0.3343, 0.9156, 0.7077], ["Si", 0.7801, 0.8524, 0.4021], ["O", 0.1929, 0.0808, 0.9298], ["O", 0.4231, 0.3845, 0.9147], ["Si", 0.5203, 0.4567, 0.8947], ["O", 0.0269, 0.0908, 0.7953], ["O", 0.5726, 0.0968, 0.6335], ["O", 0.5183, 0.2382, 0.741], ["O", 0.7687, 0.7304, 0.7819], ["O", 0.3276, 0.5332, 0.8002], ["O", 0.4284, 0.7959, 0.7535], ["O", 0.5656, 0.6659, 0.4881], ["Nb", 0.3626, 0.0311, 0.9369], ["O", 0.7078, 0.988, 0.8899], ["O", 0.781, 0.1623, 0.7302], ["O", 0.8121, 0.7736, 0.6448], ["O", 0.8391, 0.2474, 0.3841], ["Si", 0.0234, 0.8143, 0.877], ["O", 0.7839, 0.6983, 0.9111], ["O", 0.5428, 0.0311, 0.6954], ["O", 0.6256, 0.1262, 0.3672], ["O", 0.9956, 0.1948, 0.9623], ["O", 0.3237, 0.9446, 0.9747], ["Si", 0.926, 0.1931, 0.8642], ["O", 0.1523, 0.8183, 0.8926], ["O", 0.129, 0.6229, 0.3664], ["O", 0.6477, 0.874, 0.3875], ["O", 0.4769, 0.0124, 0.7601], ["Nb", 0.2689, 0.4318, 0.9296], ["O", 0.8603, 0.4891, 0.8914], ["O", 0.3885, 0.4127, 0.3664], ["O", 0.3956, 0.1731, 0.9577], ["O", 0.9839, 0.9223, 0.6591], ["O", 0.3397, 0.7342, 0.3844], ["Si", 0.6454, 0.9892, 0.616], ["Nb", 0.7924, 0.0022, 0.7265], ["Nb", 0.4123, 0.9114, 0.7947], ["O", 0.1194, 0.8171, 0.7077], ["O", 0.1858, 0.2944, 0.3899], ["Nb", 0.0825, 0.2622, 0.7961], ["O", 0.6198, 0.0033, 0.5764], ["O", 0.1467, 0.0389, 0.691], ["O", 0.2448, 0.5452, 0.9643], ["Nb", 0.5238, 0.9277, 0.5448], ["O", 0.543, 0.837, 0.8139], ["O", 0.7019, 0.3439, 0.7048], ["Si", 0.6815, 0.4946, 0.7121], ["O", 0.3084, 0.1339, 0.73], ["O", 0.6938, 0.8608, 0.9471], ["O", 0.9507, 0.1512, 0.9022], ["O", 0.3831, 0.0668, 0.8091], ["O", 0.5705, 0.6559, 0.3682], ["O", 0.5995, 0.8656, 0.63], ["O", 0.6098, 0.623, 0.6199], ["O", 0.6453, 0.6701, 0.986], ["O", 0.8744, 0.3628, 0.9945], ["O", 0.9549, 0.9684, 0.7229], ["Si", 0.8808, 0.1804, 0.9367], ["Nb", 0.5186, 0.884, 0.7185], ["O", 0.7393, 0.7675, 0.5116], ["O", 0.0459, 0.8737, 0.8401], ["Si", 0.1412, 0.1744, 0.9551], ["Nb", 0.0105, 0.2696, 0.3979], ["Si", 0.2856, 0.048, 0.6979], ["O", 0.9697, 0.684, 0.874], ["O", 0.306, 0.6485, 0.7065], ["Nb", 0.3973, 0.1688, 0.7687], ["O", 0.0013, 0.2555, 0.4395], ["O", 0.8183, 0.2844, 0.8655], ["Nb", 0.4899, 0.8007, 0.3943], ["Nb", 0.9276, 0.9649, 0.8035], ["O", 0.3894, 0.3784, 0.9845], ["O", 0.5842, 0.5793, 0.8012], ["O", 0.5307, 0.587, 0.9098], ["O", 0.3834, 0.9777, 0.5474], ["Si", 0.7837, 0.3717, 0.896], ["O", 0.8274, 0.8344, 0.9967], ["O", 0.7005, 0.5943, 0.6858], ["O", 0.01, 0.8413, 0.7815], ["O", 0.1805, 0.663, 0.7678], ["O", 0.9234, 0.9003, 0.8926], ["Si", 0.1866, 0.5564, 0.7964], ["O", 0.5127, 0.7992, 0.4386], ["O", 0.7903, 0.5439, 0.9611], ["O", 0.3549, 0.0946, 0.6655], ["O", 0.8131, 0.3022, 0.93], ["O", 0.0477, 0.1135, 0.3771], ["O", 0.798, 0.8715, 0.8361], ["O", 0.5281, 0.7644, 0.5562], ["O", 0.4524, 0.3141, 0.7958], ["Si", 0.8198, 0.9508, 0.8688], ["Nb", 0.6793, 0.722, 0.8151], ["O", 0.2039, 0.4899, 0.8953], ["Si", 0.0512, 0.9337, 0.6944], ["O", 0.4393, 0.9489, 0.3789], ["Nb", 0.652, 0.7151, 0.6509], ["Si", 0.5561, 0.3185, 0.7099], ["Nb", 0.7862, 0.7154, 0.958], ["O", 0.4514, 0.7527, 0.9513], ["O", 0.0327, 0.2455, 0.8424], ["Si", 0.4968, 0.1194, 0.6664], ["O", 0.7552, 0.6339, 0.8498], ["Nb", 0.1461, 0.7964, 0.8057], ["O", 0.8783, 0.0662, 0.8481], ["O", 0.9838, 0.4373, 0.3855], ["O", 0.2324, 0.2254, 0.7844], ["O", 0.1178, 0.4343, 0.7958], ["O", 0.2469, 0.8818, 0.7771], ["O", 0.1739, 0.3057, 0.9444], ["Nb", 0.63, 0.658, 0.5319], ["O", 0.6772, 0.5234, 0.545], ["Si", 0.8425, 0.6252, 0.8813]]}, "structure_after_r2scan": {"lattice_angstrom": [[11.361, 0.0, 0.0], [0.0, 11.361, 0.0], [0.0, 0.0, 40.511]], "sites_fractional": [["Ge", 0.9805, 0.0069, 0.3549], ["Ge", 0.2652, 0.2902, 0.3532], ["Ge", 0.0288, 0.5187, 0.3509], ["Ge", 0.2415, 0.7222, 0.351], ["Ge", 0.5263, 0.0294, 0.348], ["Ge", 0.7453, 0.2171, 0.3507], ["Ge", 0.4806, 0.4843, 0.3403], ["Ge", 0.725, 0.7203, 0.3457], ["Ge", 0.1286, 0.38, 0.3139], ["Ge", 0.3705, 0.135, 0.3193], ["Ge", 0.1215, 0.8772, 0.3227], ["Ge", 0.3688, 0.6287, 0.3102], ["Ge", 0.6407, 0.369, 0.3173], ["Ge", 0.8713, 0.114, 0.3124], ["Ge", 0.6307, 0.8803, 0.314], ["Ge", 0.8756, 0.6118, 0.3157], ["Ge", 0.9999, 0.2495, 0.2808], ["Ge", 0.2477, 0.0012, 0.2837], ["Ge", 0.9998, 0.7524, 0.2831], ["Ge", 0.2475, 0.4975, 0.2775], ["Ge", 0.4986, 0.2518, 0.282], ["Ge", 0.7493, 0.9976, 0.2774], ["Ge", 0.5033, 0.7552, 0.2795], ["Ge", 0.7515, 0.496, 0.2796], ["Ge", 0.125, 0.125, 0.2454], ["Ge", 0.375, 0.375, 0.2454], ["Ge", 0.125, 0.625, 0.2454], ["Ge", 0.375, 0.875, 0.2454], ["Ge", 0.625, 0.125, 0.2454], ["Ge", 0.875, 0.375, 0.2454], ["Ge", 0.625, 0.625, 0.2454], ["Ge", 0.875, 0.875, 0.2454], ["Ge", 0.0, 0.0, 0.2103], ["Ge", 0.25, 0.25, 0.2103], ["Ge", 0.0, 0.5, 0.2103], ["Ge", 0.25, 0.75, 0.2103], ["Ge", 0.5, 0.0, 0.2103], ["Ge", 0.75, 0.25, 0.2103], ["Ge", 0.5, 0.5, 0.2103], ["Ge", 0.75, 0.75, 0.2103], ["Ge", 0.125, 0.375, 0.1753], ["Ge", 0.375, 0.125, 0.1753], ["Ge", 0.125, 0.875, 0.1753], ["Ge", 0.375, 0.625, 0.1753], ["Ge", 0.625, 0.375, 0.1753], ["Ge", 0.875, 0.125, 0.1753], ["Ge", 0.625, 0.875, 0.1753], ["Ge", 0.875, 0.625, 0.1753], ["Ge", 0.0, 0.25, 0.1402], ["Ge", 0.25, 0.0, 0.1402], ["Ge", 0.0, 0.75, 0.1402], ["Ge", 0.25, 0.5, 0.1402], ["Ge", 0.5, 0.25, 0.1402], ["Ge", 0.75, 0.0, 0.1402], ["Ge", 0.5, 0.75, 0.1402], ["Ge", 0.75, 0.5, 0.1402], ["Ge", 0.125, 0.125, 0.1052], ["Ge", 0.375, 0.375, 0.1052], ["Ge", 0.125, 0.625, 0.1052], ["Ge", 0.375, 0.875, 0.1052], ["Ge", 0.625, 0.125, 0.1052], ["Ge", 0.875, 0.375, 0.1052], ["Ge", 0.625, 0.625, 0.1052], ["Ge", 0.875, 0.875, 0.1052], ["Ge", 0.9982, 0.9973, 0.0701], ["Ge", 0.2489, 0.2512, 0.0714], ["Ge", 0.0045, 0.4969, 0.0715], ["Ge", 0.2504, 0.7486, 0.0692], ["Ge", 0.5076, 0.9962, 0.0703], ["Ge", 0.7427, 0.2552, 0.0694], ["Ge", 0.5052, 0.5003, 0.0695], ["Ge", 0.7447, 0.7552, 0.068], ["Ge", 0.1332, 0.3784, 0.0355], ["Ge", 0.3853, 0.1308, 0.0405], ["Ge", 0.1193, 0.8693, 0.0343], ["Ge", 0.3884, 0.6336, 0.0348], ["Ge", 0.6148, 0.372, 0.0307], ["Ge", 0.8621, 0.1168, 0.0371], ["Ge", 0.6265, 0.8909, 0.0278], ["Ge", 0.8746, 0.6163, 0.039], ["Ge", 0.9755, 0.2649, 0.0102], ["Ge", 0.2524, 0.0095, 0.0103], ["Ge", 0.9697, 0.7573, 0.0031], ["Ge", 0.2871, 0.4832, 0.0046], ["Ge", 0.4768, 0.2422, 0.996], ["Ge", 0.7208, 0.0538, 0.9932], ["Ge", 0.5159, 0.7418, 0.9935], ["Ge", 0.7739, 0.4806, 0.0011], ["Si", 0.2812, 0.8285, 0.8808], ["O", 0.3533, 0.7138, 0.8931], ["O", 0.1695, 0.1316, 0.9938], ["O", 0.7826, 0.8405, 0.4394], ["O", 0.1334, 0.6207, 0.8274], ["Si", 0.8393, 0.8634, 0.65], ["O", 0.9589, 0.7035, 0.9615], ["O", 0.8071, 0.9734, 0.7763], ["Nb", 0.2548, 0.7336, 0.7313], ["O", 0.2794, 0.8258, 0.8391], ["Nb", 0.7963, 0.2776, 0.7515], ["O", 0.9626, 0.2665, 0.763], ["Si", 0.622, 0.9104, 0.9172], ["O", 0.7493, 0.4446, 0.7484], ["O", 0.6624, 0.8619, 0.7392], ["O", 0.336, 0.9476, 0.8947], ["O", 0.5123, 0.2189, 0.6739], ["O", 0.5253, 0.0011, 0.9306], ["O", 0.8228, 0.7412, 0.3798], ["O", 0.7704, 0.9143, 0.6828], ["Nb", 0.6697, 0.7777, 0.4694], ["O", 0.5321, 0.736, 0.6906], ["Nb", 0.4635, 0.4381, 0.8119], ["Si", 0.4783, 0.7061, 0.9122], ["O", 0.5285, 0.4231, 0.7157], ["O", 0.7818, 0.944, 0.621], ["O", 0.8022, 0.0677, 0.9544], ["O", 0.8884, 0.9598, 0.3886], ["O", 0.4702, 0.4188, 0.8567], ["O", 0.5842, 0.8731, 0.4986], ["O", 0.5611, 0.8061, 0.8955], ["O", 0.6156, 0.1653, 0.9853], ["O", 0.642, 0.378, 0.8962], ["O", 0.7256, 0.2425, 0.7872], ["O", 0.3296, 0.8839, 0.7083], ["Si", 0.7918, 0.8632, 0.3994], ["O", 0.1941, 0.0848, 0.9302], ["O", 0.4234, 0.3901, 0.9191], ["Si", 0.5183, 0.4435, 0.8946], ["O", 0.0228, 0.0672, 0.7964], ["O", 0.5656, 0.0487, 0.6318], ["O", 0.5135, 0.2032, 0.7385], ["O", 0.7598, 0.7074, 0.784], ["O", 0.3201, 0.5086, 0.8034], ["O", 0.4217, 0.7683, 0.7555], ["O", 0.635, 0.6151, 0.4776], ["Nb", 0.3615, 0.0335, 0.9375], ["O", 0.7056, 0.9805, 0.8907], ["O", 0.7775, 0.127, 0.7268], ["O", 0.807, 0.7264, 0.6453], ["O", 0.8423, 0.2493, 0.3822], ["Si", 0.02, 0.8019, 0.8797], ["O", 0.7797, 0.6915, 0.9122], ["O", 0.5403, 0.9953, 0.6947], ["O", 0.6248, 0.1323, 0.3662], ["O", 0.9942, 0.1873, 0.9628], ["O", 0.3261, 0.9432, 0.9745], ["Si", 0.9226, 0.1791, 0.8649], ["O", 0.1484, 0.8098, 0.8953], ["O", 0.1342, 0.6229, 0.3658], ["O", 0.6577, 0.8898, 0.388], ["O", 0.4662, 0.9851, 0.7595], ["Nb", 0.265, 0.4324, 0.9322], ["O", 0.8556, 0.477, 0.8928], ["O", 0.3895, 0.3874, 0.3615], ["O", 0.401, 0.1718, 0.9589], ["O", 0.978, 0.8796, 0.6592], ["O", 0.3499, 0.737, 0.3831], ["Si", 0.6378, 0.9382, 0.6152], ["Nb", 0.7881, 0.9664, 0.7264], ["Nb", 0.4049, 0.8885, 0.7957], ["O", 0.1154, 0.7829, 0.7082], ["O", 0.1891, 0.2942, 0.39], ["Nb", 0.0763, 0.238, 0.7959], ["O", 0.6146, 0.9408, 0.5758], ["O", 0.142, 0.0029, 0.6896], ["O", 0.2396, 0.5464, 0.966], ["Nb", 0.5448, 0.8361, 0.5446], ["O", 0.5353, 0.8155, 0.815], ["O", 0.6977, 0.3127, 0.7044], ["Si", 0.6717, 0.459, 0.7146], ["O", 0.3005, 0.1043, 0.7287], ["O", 0.6879, 0.8529, 0.948], ["O", 0.9487, 0.1384, 0.9027], ["O", 0.3799, 0.047, 0.8086], ["O", 0.5844, 0.6773, 0.3654], ["O", 0.5919, 0.8166, 0.6311], ["O", 0.5993, 0.5672, 0.6282], ["O", 0.6521, 0.6686, 0.9904], ["O", 0.8763, 0.3636, 0.9937], ["O", 0.9514, 0.9356, 0.7224], ["Si", 0.8807, 0.1679, 0.9377], ["Nb", 0.513, 0.853, 0.7199], ["O", 0.7855, 0.7436, 0.505], ["O", 0.0426, 0.8562, 0.842], ["Si", 0.1396, 0.1734, 0.9565], ["Nb", 0.0126, 0.2727, 0.3961], ["Si", 0.2804, 0.0146, 0.6974], ["O", 0.9687, 0.6709, 0.8768], ["O", 0.3041, 0.6186, 0.7089], ["Nb", 0.3901, 0.1434, 0.7673], ["O", 0.0026, 0.2513, 0.4375], ["O", 0.8166, 0.2727, 0.8661], ["Nb", 0.5039, 0.7995, 0.3924], ["Nb", 0.9217, 0.9423, 0.8049], ["O", 0.3807, 0.3744, 0.9864], ["O", 0.5753, 0.5564, 0.805], ["O", 0.5357, 0.5817, 0.901], ["O", 0.3963, 0.8386, 0.5495], ["Si", 0.781, 0.3583, 0.8971], ["O", 0.8345, 0.8344, 0.9953], ["O", 0.7016, 0.5669, 0.6921], ["O", 0.0056, 0.8176, 0.7838], ["O", 0.1775, 0.6385, 0.7697], ["O", 0.9193, 0.8894, 0.8938], ["Si", 0.1797, 0.5325, 0.7982], ["O", 0.5389, 0.7754, 0.4363], ["O", 0.7822, 0.5384, 0.9605], ["O", 0.3516, 0.0583, 0.6649], ["O", 0.8117, 0.2887, 0.9307], ["O", 0.0578, 0.1241, 0.3713], ["O", 0.7941, 0.8587, 0.8372], ["O", 0.5997, 0.6791, 0.5516], ["O", 0.4478, 0.2916, 0.7929], ["Si", 0.8159, 0.9391, 0.8699], ["Nb", 0.6709, 0.6993, 0.8174], ["O", 0.2034, 0.4845, 0.8966], ["Si", 0.0466, 0.8978, 0.6941], ["O", 0.4469, 0.95, 0.379], ["Nb", 0.646, 0.6732, 0.6546], ["Si", 0.5522, 0.2824, 0.7073], ["Nb", 0.7846, 0.7112, 0.9597], ["O", 0.4613, 0.7244, 0.9515], ["O", 0.029, 0.2285, 0.8422], ["Si", 0.4941, 0.0795, 0.6648], ["O", 0.7568, 0.6218, 0.8511], ["Nb", 0.141, 0.774, 0.8088], ["O", 0.8753, 0.0526, 0.8486], ["O", 0.987, 0.442, 0.3859], ["O", 0.2261, 0.2012, 0.7829], ["O", 0.1104, 0.411, 0.796], ["O", 0.241, 0.8564, 0.7788], ["O", 0.1703, 0.3062, 0.9471], ["Nb", 0.7093, 0.6064, 0.5209], ["O", 0.7959, 0.49, 0.5322], ["Si", 0.8399, 0.6141, 0.8839]]}, "definitions": "The barrier for holes is the channel's valence edge less the insulator's, and that for electrons is the insulator's conduction edge less the channel's. By our own rule, the glass's valence edge passes over one filled level for every 20 anions, which in oxides usually puts it 0.2 to 0.7 eV under the highest, and with nitrogen can put it further. Its conduction edge passes over up to as many empty levels that are spread over fewer than ten atoms.", "run_times": ["r²SCAN and HSE06 on the channel's crystal in our DFT code (8 atoms): 44 s on 16 vCPUs (Intel Xeon).", "melt, quench and vibrations of the glass with PET-MAD, 6 runs (104 atoms): 958 to 1,610 s each on 4 vCPUs (AMD EPYC, Intel Xeon).", "r²SCAN relaxation of the glass in our DFT code, 6 runs (104 atoms): 196 to 941 s each on 16 vCPUs (AMD EPYC, Intel Xeon).", "levels of the glass in our DFT code, once with HSE06 and twice with dielectric-dependent PBE0, 6 runs (104 atoms): 243 to 630 s each on 16 vCPUs (AMD EPYC, Intel Xeon).", "melt and quench of the insulator on the channel with PET-MAD, 10 runs (234 atoms): 510 to 1,268 s each on 16 vCPUs (AMD EPYC, Intel Xeon).", "r²SCAN relaxation of the stack in our DFT code, 10 runs (234 atoms): 346 to 1,072 s each on 16 vCPUs (AMD EPYC, Intel Xeon)."]}